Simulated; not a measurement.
{"material": "amorphous SiO₂/largely crystalline HfO₂ with an oxide layer of 75% Ti and 25% W", "family": "dipole layers between amorphous silica and largely crystalline hafnia", "design": {"dopant": "W", "codopant": "Ti", "share": 75}, "added_cations_1e14_per_cm2": {"Ti": 5.44, "W": 1.81}, "method": "Learned potentials made this structure. NEP89 quenched the two films, and PET-MAD relaxed them, and then, with every mass set to 25 u, melted the middle of the stack at 5000 K, held it at 3200 K for 4.5 ps, cooled it to 1400 K in 9 ps and then to 100 K, and relaxed it. r²SCAN at 500 eV (PAW, Γ point, dipole correction) then relaxed it for up to 12 steps, towards 0.12 eV/Å. Atoms tagged 0 stayed where the potentials put them, and those tagged 2 moved as one body. The undoped stacks' and crystalline oxides' values were calculated beforehand in the DFT code, with the same PAW files. A threshold shift is the vacuum step of a blank, which is the same stack with a layer of HfO₂, less this stack's.", "check_against_measurements": "This method missed its check: for six elements, differences between mean shifts were 0.32 V off, where 0.25 was allowed and predicting no change gives 0.44. That supports a large change's direction, and not its size. The other quantities are unchecked. Measured with Ti alone, in other stacks: about +0.25 V for 1 nm of its oxide (Maeng et al., Applied Physics Letters 96, 082905, 2010). No measured shift was compared for W.", "limits": "There is no silicon channel, gate metal or fixed charge, and the layer was put at the interface by hand. The potentials have no explicit long-range electrostatics. PET-MAD's energies favour large dipoles more than r²SCAN's do, so it probably exaggerates differences between layers. The slab's free faces can set its gap. The melt's height is fixed by an assumed volume for each oxide, which the added thickness mostly repeats.", "note": "This is one small glass. Its step scatters from glass to glass by 0.6 to 1.2 V, depending on the layer, so only the mean of many is a prediction. A state's shares are as the DFT code divides it among the atoms, and another division would give other shares.", "zero_of_the_shifts": "The blank only adds HfO₂ to HfO₂, which should shift nothing, yet its vacuum step lies 0.26 ± 0.05 V from that of the stack with no layer, for an unknown cause. So the zero of these shifts is unsure by about that much, and those from the blank were mostly more negative than the measured ones. This layer's mean shift is negative from the blank and positive from the stack with no layer, so the calculation doesn't show which way it moves a threshold.", "threshold_shift_of_all_cells_V": {"mean": -0.244, "standard_error": 0.078, "cells": 125, "mean_from_the_stack_with_no_layer": 0.011}, "r2SCAN": {"vacuum_step_hafnia_less_silica_eV": -1.341, "slab_gap_eV": 3.213, "highest_filled_state_shares": {"Si": 0.0, "O": 0.95, "Hf": 0.05, "Ti": 0.0, "W": 0.0}, "lowest_empty_state_shares": {"Si": 0.01, "O": 0.29, "Hf": 0.01, "Ti": 0.41, "W": 0.28}, "threshold_shift_V": -0.525, "largest_force_left_eV_per_angstrom": 0.094, "dopants": {"Ti": {"effective_coordination_number": 4.41, "oxygen_bond_angstrom": 1.883, "share_of_its_oxygens_on_Si": 0.5, "share_of_its_oxygens_on_Hf": 0.29}, "W": {"effective_coordination_number": 4.67, "oxygen_bond_angstrom": 1.839, "share_of_its_oxygens_on_Si": 0.22, "share_of_its_oxygens_on_Hf": 0.22}}, "Si_O_Si_bridges": 41, "oxygens_on_one_Si": 14, "O_O_bonds": 0}, "structure_from_the_learned_potentials": {"cell_angstrom": [10.5, 10.5, 29.0], "elements": "Si O O O O Si O Si O O O O O O O O Si O O O O Si Si O Si Si Si Si O O O O O O O O O Si O O O Si Si O O O Si O Si Si Si Si O O Si O O O O O O O Si Si O O Si Si O Si O O O O O O O Hf O O O O O O Hf Hf Hf Hf Hf Hf Hf O O Hf Hf Hf Hf Hf Hf Hf Hf Hf Hf O O O O O Hf O O O Hf O O Hf O O O O O O O O O O O O O Hf O O Hf O O O O O Hf O O O O O Ti W O Ti Ti O O Ti O O O O W O O O O O O O O O Ti O Ti O", "tags": "00000110011001011111111110001000100000011011111001110100100101001111111022111212111212111222212111111221221221112122111222122212221122221112211211111111111111111111111111", "positions_angstrom": [[9.438, 1.567, 7.144], [3.667, 6.087, 7.303], [10.252, 8.343, 5.523], [7.912, 2.169, 7.297], [0.241, 3.894, 8.425], [1.142, 9.318, 10.738], [1.6, 5.281, 15.68], [0.986, 3.529, 7.052], [6.335, 0.138, 7.058], [4.203, 5.63, 11.702], [4.125, 0.454, 10.363], [3.45, 8.221, 8.827], [4.907, 9.695, 5.166], [10.464, 1.035, 14.542], [9.073, 8.654, 8.023], [2.258, 3.88, 12.208], [0.989, 4.877, 12.286], [6.36, 1.14, 11.524], [0.747, 2.222, 10.775], [4.644, 10.191, 12.813], [2.602, 8.968, 11.451], [6.253, 7.484, 10.487], [1.57, 1.09, 15.051], [0.651, 5.208, 10.727], [9.685, 5.192, 10.012], [6.342, 1.71, 7.414], [2.511, 9.424, 8.236], [1.383, 8.343, 5.727], [9.109, 3.634, 10.076], [2.467, 2.821, 7.174], [5.47, 8.047, 7.107], [5.261, 2.635, 6.597], [7.657, 4.318, 12.509], [9.355, 0.16, 6.363], [1.267, 4.969, 6.378], [10.402, 2.577, 6.288], [9.43, 6.233, 8.763], [3.481, 10.419, 5.578], [10.253, 1.352, 8.538], [1.658, 10.103, 9.403], [5.527, 6.646, 9.281], [2.72, 5.62, 6.057], [5.876, 0.746, 13.055], [8.713, 6.614, 13.63], [5.897, 1.898, 8.988], [5.233, 8.626, 10.915], [3.843, 4.084, 12.054], [7.583, 8.795, 5.778], [6.082, 9.27, 6.243], [5.242, 1.66, 10.444], [4.084, 9.665, 11.381], [9.191, 7.773, 9.347], [2.229, 6.995, 5.293], [0.384, 10.24, 11.822], [9.071, 9.065, 6.434], [2.196, 9.582, 5.008], [8.829, 9.599, 15.553], [1.453, 8.596, 7.333], [3.56, 4.339, 5.39], [7.71, 8.027, 10.036], [3.37, 10.364, 7.219], [0.002, 8.236, 10.249], [4.518, 7.212, 8.116], [3.714, 2.834, 6.077], [3.59, 8.709, 18.439], [10.262, 4.027, 13.018], [8.791, 3.29, 13.079], [7.923, 5.926, 12.415], [0.175, 7.738, 14.91], [10.349, 2.676, 9.535], [4.521, 3.007, 11.049], [3.457, 1.497, 5.147], [0.265, 9.805, 21.965], [3.769, 2.031, 22.174], [9.004, 5.813, 20.052], [8.659, 6.94, 16.643], [5.56, 0.672, 19.698], [7.268, 0.559, 23.554], [5.49, 3.785, 20.377], [7.264, 9.804, 21.967], [8.762, 1.623, 16.587], [3.964, 6.142, 18.646], [1.975, 3.346, 20.265], [5.516, 6.966, 23.985], [7.344, 4.465, 19.86], [3.767, 0.557, 23.553], [9.22, 2.106, 18.472], [7.216, 9.92, 19.854], [1.969, 7.3, 18.686], [2.016, 8.396, 22.45], [9.017, 3.149, 22.47], [9.015, 4.523, 23.939], [2.018, 1.709, 23.989], [9.068, 7.298, 18.704], [5.517, 8.396, 22.45], [0.281, 9.999, 19.813], [1.973, 2.056, 18.253], [5.486, 1.956, 17.884], [5.488, 7.486, 18.465], [3.639, 4.535, 19.854], [3.756, 10.123, 19.843], [7.266, 5.815, 23.564], [3.766, 5.816, 23.564], [5.486, 8.572, 20.27], [9.016, 6.964, 23.985], [5.515, 9.77, 23.917], [7.366, 8.569, 18.399], [2.014, 4.523, 23.938], [5.518, 3.147, 22.47], [2.366, 7.712, 16.528], [2.09, 0.688, 19.936], [0.307, 0.812, 18.254], [0.266, 5.815, 23.563], [5.223, 8.307, 16.657], [3.764, 4.555, 21.985], [0.267, 0.559, 23.553], [8.836, 0.594, 19.774], [4.617, 10.276, 15.356], [0.297, 6.126, 18.308], [0.265, 4.557, 21.983], [5.516, 4.524, 23.938], [7.267, 4.557, 21.984], [1.97, 8.634, 20.329], [0.267, 2.034, 22.174], [9.019, 9.768, 23.918], [2.015, 6.965, 23.983], [7.239, 2.891, 18.525], [3.767, 7.279, 22.168], [0.265, 7.278, 22.166], [9.017, 8.394, 22.45], [6.815, 6.002, 18.721], [9.097, 3.318, 20.292], [2.018, 3.148, 22.47], [9.017, 1.708, 23.992], [7.266, 7.278, 22.167], [7.268, 2.033, 22.175], [4.392, 4.253, 13.62], [0.3, 3.374, 18.297], [0.296, 4.734, 19.833], [5.519, 1.708, 23.992], [2.018, 9.77, 23.918], [1.997, 5.865, 20.14], [9.018, 8.619, 20.352], [3.762, 9.804, 21.965], [4.927, 6.1, 13.396], [8.748, 7.824, 15.126], [8.849, 6.039, 11.126], [3.464, 9.518, 16.565], [0.5, 1.41, 12.443], [3.788, 3.108, 18.404], [8.037, 2.927, 14.498], [6.04, 3.577, 14.616], [7.02, 0.201, 14.111], [6.484, 0.356, 17.13], [5.42, 2.12, 13.71], [0.233, 8.564, 18.433], [1.803, 6.789, 14.944], [6.251, 5.48, 14.466], [2.023, 10.126, 15.598], [5.627, 3.112, 16.245], [9.114, 1.817, 12.513], [2.036, 1.434, 13.507], [6.986, 8.11, 14.742], [6.515, 6.689, 11.974], [3.576, 6.992, 14.257], [3.634, 0.59, 17.79], [6.223, 9.65, 15.77], [1.309, 6.192, 13.145], [8.684, 1.025, 14.988], [1.836, 2.127, 16.238]]}, "structure_after_r2SCAN": {"cell_angstrom": [10.5, 10.5, 29.0], "elements": "Si O O O O Si O Si O O O O O O O O Si O O O O Si Si O Si Si Si Si O O O O O O O O O Si O O O Si Si O O O Si O Si Si Si Si O O Si O O O O O O O Si Si O O Si Si O Si O O O O O O O Hf O O O O O O Hf Hf Hf Hf Hf Hf Hf O O Hf Hf Hf Hf Hf Hf Hf Hf Hf Hf O O O O O Hf O O O Hf O O Hf O O O O O O O O O O O O O Hf O O Hf O O O O O Hf O O O O O Ti W O Ti Ti O O Ti O O O O W O O O O O O O O O Ti O Ti O", "tags": "00000110011001011111111110001000100000011011111001110100100101001111111022111212111212111222212111111221221221112122111222122212221122221112211211111111111111111111111111", "positions_angstrom": [[9.438, 1.567, 7.144], [3.667, 6.087, 7.303], [10.252, 8.343, 5.523], [7.912, 2.169, 7.297], [0.241, 3.894, 8.425], [1.116, 9.27, 10.719], [1.477, 5.148, 15.59], [0.986, 3.529, 7.052], [6.335, 0.138, 7.058], [4.093, 5.525, 11.657], [4.101, 0.36, 10.3], [3.45, 8.221, 8.827], [4.907, 9.695, 5.166], [10.401, 0.965, 14.49], [9.073, 8.654, 8.023], [2.152, 3.788, 12.215], [0.893, 4.798, 12.267], [6.297, 1.085, 11.502], [0.68, 2.203, 10.781], [4.578, 10.115, 12.771], [2.569, 8.892, 11.417], [6.238, 7.433, 10.465], [1.496, 0.976, 15.002], [0.574, 5.142, 10.715], [9.622, 5.157, 9.984], [6.342, 1.71, 7.414], [2.511, 9.424, 8.236], [1.383, 8.343, 5.727], [9.048, 3.598, 10.011], [2.467, 2.821, 7.174], [5.47, 8.047, 7.107], [5.261, 2.635, 6.597], [7.559, 4.206, 12.434], [9.355, 0.16, 6.363], [1.267, 4.969, 6.378], [10.402, 2.577, 6.288], [9.43, 6.233, 8.763], [3.481, 10.419, 5.578], [10.253, 1.352, 8.538], [1.632, 10.084, 9.4], [5.519, 6.606, 9.258], [2.72, 5.62, 6.057], [5.798, 0.673, 13.018], [8.599, 6.503, 13.592], [5.87, 1.873, 8.98], [5.219, 8.566, 10.904], [3.736, 3.982, 12.026], [7.583, 8.795, 5.778], [6.082, 9.27, 6.243], [5.185, 1.594, 10.412], [4.048, 9.586, 11.334], [9.174, 7.76, 9.335], [2.229, 6.995, 5.293], [0.348, 10.183, 11.803], [9.071, 9.065, 6.434], [2.196, 9.582, 5.008], [8.773, 9.502, 15.473], [1.453, 8.596, 7.333], [3.56, 4.339, 5.39], [7.691, 7.999, 10.028], [3.37, 10.364, 7.219], [-0.023, 8.192, 10.244], [4.518, 7.212, 8.116], [3.714, 2.834, 6.077], [3.433, 8.561, 18.372], [10.154, 3.968, 13.0], [8.691, 3.206, 13.051], [7.819, 5.814, 12.372], [0.07, 7.615, 14.87], [10.322, 2.67, 9.521], [4.407, 2.903, 11.021], [3.457, 1.497, 5.147], [0.078, 9.645, 21.888], [3.582, 1.871, 22.096], [8.816, 5.648, 19.957], [8.51, 6.824, 16.568], [5.398, 0.523, 19.633], [7.081, 0.398, 23.477], [5.31, 3.611, 20.297], [7.077, 9.644, 21.89], [8.632, 1.496, 16.498], [3.784, 6.002, 18.588], [1.803, 3.187, 20.187], [5.329, 6.805, 23.908], [7.162, 4.302, 19.783], [3.58, 0.397, 23.475], [9.054, 1.95, 18.397], [7.043, 9.762, 19.784], [1.81, 7.142, 18.625], [1.829, 8.236, 22.372], [8.83, 2.989, 22.392], [8.828, 4.363, 23.861], [1.831, 1.548, 23.912], [8.898, 7.148, 18.627], [5.33, 8.235, 22.372], [0.106, 9.841, 19.733], [1.807, 1.909, 18.215], [5.323, 1.827, 17.825], [5.32, 7.334, 18.38], [3.464, 4.383, 19.778], [3.596, 9.969, 19.776], [7.079, 5.655, 23.487], [3.579, 5.656, 23.486], [5.314, 8.41, 20.192], [8.829, 6.804, 23.907], [5.328, 9.61, 23.839], [7.185, 8.417, 18.322], [1.827, 4.363, 23.861], [5.331, 2.987, 22.393], [2.236, 7.571, 16.486], [1.924, 0.522, 19.867], [0.144, 0.662, 18.188], [0.079, 5.654, 23.485], [5.071, 8.185, 16.58], [3.578, 4.395, 21.907], [0.08, 0.398, 23.475], [8.662, 0.43, 19.686], [4.483, 10.184, 15.312], [0.132, 5.977, 18.245], [0.078, 4.396, 21.906], [5.329, 4.363, 23.861], [7.08, 4.397, 21.906], [1.797, 8.474, 20.251], [0.08, 1.874, 22.097], [8.832, 9.608, 23.84], [1.828, 6.804, 23.906], [7.077, 2.74, 18.452], [3.58, 7.119, 22.09], [0.078, 7.118, 22.089], [8.83, 8.234, 22.372], [6.614, 5.831, 18.648], [8.922, 3.158, 20.216], [1.831, 2.987, 22.392], [8.83, 1.547, 23.914], [7.079, 7.118, 22.089], [7.082, 1.873, 22.098], [4.299, 4.161, 13.58], [0.127, 3.22, 18.222], [0.112, 4.578, 19.753], [5.332, 1.548, 23.914], [1.831, 9.61, 23.841], [1.818, 5.699, 20.069], [8.837, 8.458, 20.275], [3.575, 9.644, 21.887], [4.821, 6.013, 13.336], [8.642, 7.727, 15.062], [8.751, 5.959, 11.094], [3.334, 9.385, 16.514], [0.447, 1.353, 12.424], [3.616, 2.969, 18.327], [7.923, 2.853, 14.461], [5.943, 3.488, 14.59], [6.932, 0.106, 14.062], [6.351, 0.239, 17.077], [5.322, 2.027, 13.69], [0.057, 8.417, 18.357], [1.698, 6.668, 14.892], [6.168, 5.385, 14.388], [1.908, 9.992, 15.527], [5.512, 3.028, 16.215], [9.038, 1.73, 12.512], [1.988, 1.335, 13.473], [6.879, 8.035, 14.687], [6.434, 6.592, 11.92], [3.483, 6.884, 14.236], [3.494, 0.44, 17.739], [6.085, 9.543, 15.718], [1.223, 6.135, 13.084], [8.599, 0.911, 14.897], [1.748, 2.002, 16.196]]}, "run_times": ["melt and quench of 2 cells with the learned potential PET-MAD, 64 runs (170 atoms): 3,708 to 6,446 s each on 4 vCPUs (AMD EPYC).", "r²SCAN relaxation, 128 runs (170 atoms): 111 to 1,023 s each on 16 vCPUs (AMD EPYC, Intel Xeon).", "HSE06 single point, 4 runs (170 atoms): 633 to 946 s each on 16 vCPUs (AMD EPYC, Intel Xeon)."]}